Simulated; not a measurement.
{"step": "SiI* → I* + Si*", "face": "Mo₃Si(110)", "about": "Part of a network of reactions for the thermal atomic layer deposition of Mo3Si on itself. The slab was cut from the crystal at rev-vdW-DF2's lattice (a = 4.891 Å), and is 6.7 Å thick, with its lowest 44% of atoms held and Si outermost. In rev-vdW-DF2 it had the lowest surface energy of 15 endings of 5 low-index faces that aren't polar, each in its smallest cell, at chemical potentials midway between those of the film's equilibria with its two neighbouring solids. In rev-vdW-DF2's tests of this slab with Cl, CO and an adatom, a finer k-mesh than the energies' moved an energy of adsorption by up to 0.008 eV (0.5%), a wider cell (where the site was the same) by 0.005 eV (0.3%), and more held layers by 0.05 eV (3.1%), where the percentages are of those energies' mean size.", "method": "Plane-wave PAW DFT in our DFT code. rev-vdW-DF2 made the structures and vibrations, from starts that learned potentials proposed, and r²SCAN+rVV10, optB88-vdW and RPBE are single points on those structures. optB88-vdW is close kin to rev-vdW-DF2, so their agreement shows little, and RPBE has no dispersion, so it binds large fragments too weakly. A star marks what is adsorbed. Each fragment is alone in its cell on a clean face, where a film that grows is crowded and rough. Energies are electronic, with no zero-point energy unless they say so. The slab is Mo48Si24, with its lowest 32 atoms held, in a cell of 1.35 nm² by 22.5 Å, with a dipole correction. Its k-mesh is 2×2 shifted for structures and 3×3 shifted for energies, which are extrapolated from a Gaussian smearing of 0.2 eV. Each energy had a search for lower electronic states. rev-vdW-DF2's also tested for a magnet, and the other methods have spin only where it found one. Wavenumbers are with the slab held still, so by the reduced mass the stretch of a bond to one of its atoms is too low, by up to about half where that atom is much the lighter. Reactants and products are each at their lowest found, and apart, from runs that aren't among those timed here. Atoms count as bonded within 1.22 times the sum of their covalent radii plus 0.1 Å, and hollows of different stacking aren't told apart.", "search": "The learned potential PET-MAD began 18 scans and 40 guesses with the bonds half made, and refined the lowest, which it also tried at 24 other places. Another learned potential climbed from 32 copies of the lowest tops. DFT tried 2 of the lowest paths, and a lower one may exist. Moves between sites and conformers are taken to be faster than the step. One calculator jumped between all these structures, which is the likely cause of any warning on its trajectory's energy.", "known_errors": ["Against 15 barriers of small molecules on Ru, Rh, Ir and NiAl, derived from measurements (three are those of functionals that match molecular beams, one of them RPBE), the mean absolute error was 0.41 eV (46% of the mean size) in rev-vdW-DF2, 0.50 (55%) in r²SCAN+rVV10, 0.35 (39%) in optB88-vdW and 0.16 (18%) in RPBE. On average rev-vdW-DF2 put the 7 from the gas 0.56 eV (77%) too low, the 5 splittings on the surface 0.29 eV (31%) too low and the 3 recombinations 0.28 eV (22%) too high. In rev-vdW-DF2, 29 differences between them of over 0.2 eV (0.87 on average) were 58% off, and 86% had the right sign. So rev-vdW-DF2 missed our pass mark (0.2 eV and 25%, with differences under 50% off and 85% right in sign). RPBE met it. Trends between faces are barely tested. No measured case had a halogen, a precursor or a large ligand, or was on Mo or a silicide.", "A random 162 steps were searched again on PET-MAD alone, about three times as hard and from another seed. In rev-vdW-DF2 its top was over 0.1 eV lower (about 14% of a typical barrier) in 24, and that much higher in 11. Only 10 of the lower ones were converged saddles that lead to the products, and those were at most 0.5 eV lower.", "As a test of the program alone, VASP made r²SCAN+rVV10 single points on the same structures for 1099 steps of smaller fragments without spin. Its barriers differed from our DFT code's by a mean 0.004 eV (0.6% of their mean size), and by at most 0.03."], "outcome": "The top is a saddle that was converged on DFT's forces, with a negative curvature along its mode. DFT relaxations from its two sides gave the structures before and after it. Those could stop at 0.05 eV/Å, so either may be a shelf and no true minimum. The saddle's mode hardly changes the reacting Si–I distance, so it's mainly another motion, such as a turn, a slide or an approach to the slab.", "top_above_the_reactants_eV": {"rev-vdW-DF2": 0.15, "r²SCAN+rVV10": 0.16, "optB88-vdW": 0.23, "RPBE": 0.28, "range": "0.13 eV, 63% of their mean size (0.08 eV without RPBE)"}, "reaction_energy_eV": {"rev-vdW-DF2": -0.41, "r²SCAN+rVV10": -0.35, "optB88-vdW": -0.34, "RPBE": -0.11, "range": "0.30 eV, 99% of their mean size (0.07 eV without RPBE)", "signs": "agree"}, "rates": {"about": "By transition-state theory, at kT/h over the highest in free energy of the top and the two sides, with no tunnelling, diffusion or count of equivalent paths. Where two fragments meet, a constant is per site, and is to be multiplied by both coverages. The adsorbate's atoms vibrate harmonically on a rigid slab, with imaginary modes and those under 50 cm⁻¹ raised to that, which understates the entropy of what is loosely bound.", "°C": [200, 300, 400], "forward": {"rev-vdW-DF2_zero_point_change_to_the_top_eV": -0.01, "rev-vdW-DF2_prefactor_over_the_top_at_300_°C_per_s": "2.3e+12", "log10_rate_constant_per_s": {"rev-vdW-DF2": [10.8, 11.1, 11.3], "r²SCAN+rVV10": [10.8, 11.1, 11.3], "optB88-vdW": [10.0, 10.4, 10.7], "RPBE": [9.4, 10.0, 10.3], "range": [1.4, 1.1, 1.0], "range_without_RPBE": [0.8, 0.7, 0.6]}}, "backward": {"rev-vdW-DF2_zero_point_change_to_the_top_eV": 0.0, "rev-vdW-DF2_prefactor_over_the_top_at_300_°C_per_s": "1.2e+12", "log10_rate_constant_per_s": {"rev-vdW-DF2": [6.0, 7.1, 7.8], "r²SCAN+rVV10": [6.6, 7.6, 8.2], "optB88-vdW": [6.0, 7.0, 7.8], "RPBE": [7.8, 8.5, 9.1], "range": [1.8, 1.5, 1.3], "range_without_RPBE": [0.6, 0.6, 0.4]}}}, "in_rev-vdW-DF2": {"apart": {"SiI*": "Si to 2 Mo and 2 Si", "I*": "I to 1 Mo and 1 Si", "Si*": "Si to 3 Mo and 1 Si"}, "along_the_path": {"before": {"eV_against_the_top_on_the_structures_mesh": -0.01, "parting_Si1–I2_Å": 2.51, "bonded": "Si to 3 Mo and 3 Si"}, "top": {"eV_against_the_top_on_the_structures_mesh": 0.0, "parting_Si1–I2_Å": 2.52, "bonded": "Si to 3 Mo and 2 Si"}, "after": {"eV_against_the_top_on_the_structures_mesh": -0.54, "parting_Si1–I2_Å": 4.46, "bonded": "Si to 3 Mo and 2 Si; I to 1 Mo and 1 Si"}}, "at_the_top": {"bonds_to_the_slab_Å": {"Si1–Mo(s)": [2.44, 2.65, 2.82], "Si1–Si(s)": [2.48, 2.7]}, "own_bonds_Å": {"Si1–I2": 2.52}, "bader_charge_e": -0.19, "bader_charges_e": {"Si1": 0.2, "I2": -0.39}, "work_function_eV": {"clean": 4.7, "with_it": 4.86}, "d_band_centre_of_the_bonded_atoms_when_clean_eV": -0.36, "largest_move_of_a_slab_atom_Å": 0.07, "wavenumbers_cm-1": "6 25 84 129 234 385", "structure_Å": "Si1 0.00 0.00 0.82; I2 0.14 -0.82 3.21; Mo(s) 0.52 -1.03 -1.56; Mo(s) -1.49 0.42 -1.53; Mo(s) 0.95 1.75 -0.59; Si(s) 2.57 -0.23 0.02; Si(s) -1.55 -1.78 0.05"}}, "doubts": ["Some of these results are doubtful; see the notes after them."], "notes_on_the_results": {"doubts": ["On a rigid slab the saddle has no imaginary mode, so its lowest one is left out of the rates."]}, "run_times": ["a search for a fragment's poses with the learned potential PET-MAD (74 atoms): 175 s on 16 vCPUs (AMD EPYC).", "a search for a step's saddles with the learned potential PET-MAD (74 atoms): 491 s on 16 vCPUs (AMD EPYC).", "rev-vdW-DF2 search for a saddle and its ends in our DFT code, with the learned potential PET-MAD choosing the steps, 2 runs (74 atoms): 666 to 2,928 s each on 16 vCPUs (AMD EPYC).", "rev-vdW-DF2 relaxation of a slab in our DFT code (72 atoms): 31 s on 16 vCPUs (AMD EPYC).", "rev-vdW-DF2 single point on a slab in our DFT code, with a search for lower electronic states, 3 runs (72 to 74 atoms): 19 to 382 s each on 16 vCPUs (AMD EPYC).", "r²SCAN+rVV10 single point on a slab in our DFT code, with a search for lower electronic states, 2 runs (72 to 74 atoms): 95 to 216 s each on 16 vCPUs (AMD EPYC).", "optB88-vdW single point on a slab in our DFT code, with a search for lower electronic states, 2 runs (72 to 74 atoms): 30 to 89 s each on 16 vCPUs (AMD EPYC).", "RPBE single point on a slab in our DFT code, with a search for lower electronic states, 2 runs (72 to 74 atoms): 39 to 57 s each on 16 vCPUs (AMD EPYC).", "searches for saddles and their ends with a learned potential, and not DFT (74 atoms): 20 s on one shared H100.", "rev-vdW-DF2 force constants of an adsorbate by finite differences in our DFT code (74 atoms): 185 s on 16 vCPUs (AMD EPYC)."]}